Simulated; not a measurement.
{"formula": "Na2Ba6Mn2Ru2O17", "space_group": "P6_3/mmc", "property": "effective masses", "method": {"name": "r²SCAN+U without spin–orbit coupling or phonons, as the bare bands' conductivity masses, averaged over each edge's carriers at 300 K", "program": "The DFT code and BoltzTraP2 26.3.1"}, "notes": ["A carrier's mass is the harmonic mean over directions.", "The distance to the next band is the least at one k-point, among the states within 0.1 eV of the edge.", "The masses are averaged over magnetic domains.", "The moments are held in their order, which a real crystal may have lost at 300 K. Another order, even of nearly the same energy, can halve or double a heavy mass.", "Values are capped at 50 mₑ. A heavier mass is only rough, and the interpolation's noise can make it far too light.", "These masses can depend strongly on the U, and with the same U two codes differed by a quarter in one of our tests. Real carriers in such a crystal may hop as small polarons, which are left out.", "The remaining notes are on the crystal's structure and ground state.", "r²SCAN+U can choose the wrong magnetic order, or give one to a crystal that really has none."], "caution": "Some of these results are doubtful; see the notes after them.", "values": {"electron_mass_mₑ": 6.3, "electron_masses_by_direction_mₑ": {"in the ab plane": 4.2, "along c": "over 50"}, "electron_density_of_states_mass_mₑ": 6.6, "effective_density_of_conduction_states_at_300_K_per_cm3": 4.2e+20, "distance_to_the_next_conduction_band_of_its_spin_eV": 0.0, "hole_mass_mₑ": 12, "hole_masses_by_direction_mₑ": {"in the ab plane": 8.2, "along c": "over 50"}, "hole_density_of_states_mass_mₑ": 11, "effective_density_of_valence_states_at_300_K_per_cm3": 9.7e+20, "distance_to_the_next_valence_band_of_its_spin_eV": 0.0}, "structure": {"cell": {"a": 5.829, "c": 29.61}, "sites": [["Na", "4e", 0, 0, 0.1245], ["Ba", "2a", 0, 0, 0], ["Ba", "2b", 0, 0, 0.25], ["Ba", "4f", "1/3", "2/3", 0.0924], ["Ba", "4f", "1/3", "2/3", 0.6784], ["Mn", "4f", "1/3", "2/3", 0.5524], ["Ru", "4f", "1/3", "2/3", 0.2046], ["O", "4f", "1/3", "2/3", 0.0039], ["O", "6h", 0.4876, 0.9752, 0.25], ["O", "12k", 0.1774, 0.3548, 0.1701], ["O", "12k", 0.1769, 0.3538, 0.5734]], "relaxed_in": "r²SCAN+U (U = 1.7 eV on Mn)", "starting_structure": "a measured one from the Crystallography Open Database"}, "ground_state": {"method": "r²SCAN+U", "program": "dft", "energy_above_hull_meV_per_atom": 0, "magnetic_order": "antiferromagnetic"}, "notes_on_the_results": {"notes": ["Electrons: 4.22 mₑ in the ab plane and 640 along c, with a harmonic mean of 6.32. Their density-of-states mass, with all bands and valleys, is 6.58 mₑ. Two bands of one spin meet at the edge, to within 5 meV.", "Holes: 8.17 mₑ in the ab plane and 160 along c, with a harmonic mean of 11.9. Their density-of-states mass, with all bands and valleys, is 11.4 mₑ. Two bands of one spin meet at the edge, to within 5 meV.", "The gap of these bands, 1.54 eV, is well under HSE06's, 2.87, but HSE06 can overstate the gaps of such compounds, so either may be the nearer.", "The magnetic cell is twice as large as the crystal's primitive cell. That folds the bands, so the next band can be the same one, brought from another wavevector.", "The remaining notes are on the crystal's structure and ground state.", "The crystal has moments on Ru, which has no U, and in our tests on such compounds the gap in r²SCAN+U was typically a third of HSE06's.", "The ground state leaves out spin–orbit coupling, which is strong on Ru, and can change or remove the moments, and with them the order and any gap."], "on_the_method": {"known_error": "We have no test on magnets or on bands as narrow as its electrons' and holes', whose masses depend strongly on the functional and the U, and whose real carriers often hop as small polarons."}}, "run_times": {"this_property": ["r²SCAN+U single point with band energies, 10 runs (116 atoms, 48 k-points, spin-polarised): from 2.8 min (bands at 1 k-point) to 15 min (bands at 108 k-points) on 16 vCPUs (AMD EPYC), summing to 1.8 h.", "BoltzTraP2, band interpolation and Boltzmann transport (116 atoms, 64 bands, 148 irreducible k-points): 6 s on 4 vCPUs (AMD EPYC).", "Together these used 29 vCPU-hours."]}}